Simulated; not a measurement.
{"formula": "TaMoO4", "space_group": "Cmmm", "property": "electronic permittivity and Born charges", "method": {"name": "HSE06 perturbation theory, with the ions held, on the structure from r²SCAN+U (U = 2.7 eV on Mo), in its magnetic order", "program": "dft", "known_error": "In our tests of HSE06 on 15 magnetic insulators, beside four in which it gave no value or didn't finish, the electronic permittivity was typically 6% from the measured one, and no crystal's mean error was much over 10%, except in two compounds of Eu, whose values were 20 and 51% too high, but no tested crystal had a moment on a 4d or 5d metal."}, "notes": ["The indices and the reflectance, at normal incidence, hold well below the gap and above the vibrations, and the polarisability is by Clausius and Mossotti's relation. A single permittivity is a mean over directions, and the single index and the reflectance follow from the mean electronic permittivity. The principal indices are listed lowest first, and the birefringence is their spread.", "Tensors have x along a and y in the plane of a and b, and a Born tensor is that of the atom at its site's listed position, with a row for each direction of the field. An element's sites are numbered in the structure's order.", "The values leave out spin–orbit coupling.", "The remaining notes are on the crystal's structure and ground state.", "The gap in r²SCAN+U may be too narrow, but a U on Mo or W can also open a gap in a crystal that is really a metal.", "r²SCAN+U can choose the wrong magnetic order, or give one to a crystal that really has none."], "caution": "Some of these results are doubtful; see the notes after them.", "structure": {"cell": {"a": 6.749, "b": 6.831, "c": 3.122}, "sites": [["Ta", "2a", 0, 0, 0], ["Mo", "2c", 0.5, 0, 0.5], ["O", "4g", 0.2895, 0, 0], ["O", "4j", 0, 0.1863, 0.5]], "relaxed_in": "r²SCAN+U (U = 2.7 eV on Mo)", "starting_structure": "a calculated one from the Alexandria database"}, "values": {"electronic_permittivity": 5.76, "refractive_index": 2.4, "principal_refractive_indices": [2.173, 2.468, 2.541], "birefringence": 0.368, "reflectance_below_the_gap": 0.17, "electronic_polarisability_Å3_per_formula_unit": 10.5, "electronic_permittivity_tensor": [[6.46, 0, 0], [0, 4.72, 0], [0, 0, 6.09]], "born_charges_e": [{"site": "Ta", "mean": 7.36, "tensor": [[8.72, 0, 0], [0, 5.05, 0], [0, 0, 8.3]]}, {"site": "Mo", "mean": 3.72, "tensor": [[3.77, 0, 0], [0, 3.61, 0], [0, 0, 3.78]]}, {"site": "O1", "mean": -2.76, "tensor": [[-5.04, 0, 0], [0, -0.87, 0], [0, 0, -2.37]]}, {"site": "O2", "mean": -2.78, "tensor": [[-1.21, 0, 0], [0, -3.46, 0], [0, 0, -3.67]]}]}, "ground_state": {"method": "r²SCAN+U", "program": "dft", "energy_above_hull_meV_per_atom": 30, "magnetic_order": "antiferromagnetic"}, "notes_on_the_results": {"notes": ["Where the gap without exact exchange is narrow or closed, as it is here, HSE06's electronic permittivity can be far off.", "The structure's stability wasn't tested in HSE06. In PBEsol+U a vibration at Γ is imaginary, at 43i cm⁻¹.", "The remaining notes are on the crystal's structure and ground state.", "The crystal lies 30 meV per atom above another structure of this formula, one from our own calculations in space group P-42_1m.", "A U works against bonds between atoms of Mo or W, and favours moments in their place: in our tests with r²SCAN, it removed the pairs of MoO₂'s measured structure, and took the real La₂Mo₂O₇ from 9 to 67 meV per atom above the hull. Here such atoms have moments and lie near enough to bond, so those moments, the structure and any gap may be false, and the crystal may seem more stable than it is."]}, "run_times": {"this_property": ["HSE06 single point (12 atoms, 72 k-points, spin-polarised): 7.5 min on 16 vCPUs (AMD EPYC).", "HSE06 DFPT permittivity and Born charges with their ground state (12 atoms, 72 k-points, spin-polarised): 3.5 h on 16 vCPUs (AMD EPYC).", "Together these used 58 vCPU-hours."]}}